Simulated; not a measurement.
{"title": "Selective deposition: the packing of a layer of aniline on bare Ru(10-10)", "series": [{"series": "Selective deposition: a layer of aniline on each surface", "what_changes": "the surface"}, {"series": "Selective deposition: a layer of each inhibitor on bare Ru(10-10)", "what_changes": "the inhibitor"}], "layer": "a layer of C₆H₆N from aniline, held by C–Ru and N–Ru bonds", "equation": "aniline → C₆H₆N* + ½ H₂", "notation": "A star marks what is bound to the surface.", "method": {"slab": "The slab was cut from the bulk crystal, with 8 atomic layers. The lowest 4 are held at the bulk's places. For this record DFT relaxed all but the 32 held atoms of the slab's 64 (Ru₆₄), in a periodic cell of 10.79 by 10.07 Å at 122° (0.92 nm²) that is 27.5 Å high.", "dft": "Plane-wave PAW DFT, with a cutoff of 510 eV (around which the plane waves fade out), a 3×3 mesh of k-points centred on Γ, Gaussian smearing of 0.2 eV and a dipole correction. Each gas is one molecule in a box, at the same cutoff. Structures were converged on r²SCAN+rVV10's own forces, nearly always to 0.04 eV/Å, and to 0.1 unless a doubt says otherwise, by our optimiser, in which a learned potential only chooses the next point. Each energy is then a single point with a search for lower electronic states, magnetic ones included. That search keeps the slab's magnetic order. The values in optB88-vdW, rev-vdW-DF2 and RPBE are such single points on r²SCAN+rVV10's structures, and not those methods' own minima or saddles. RPBE has no dispersion term, so can put a state that dispersion binds, as it does a large adsorbed molecule, far too high.", "form": "Its form is the product of a first reaction on the clean face: scission of its N–H bond. Our rule on r²SCAN+rVV10's rates picked it as the likeliest to last, of the forms that were calculated. The hydrogen that it leaves on the face is taken to go as H₂, with no barrier calculated. The fragment may well go on to lose more, which this layer leaves out.", "search": "Molecules were added one at a time, from 405 starts in all, which the potential PET-MAD (PET-MAD-S 1.6, learned from r²SCAN without spin), with D3(BJ) added, relaxed and ranked. The molecules could change their sites, and evenly spaced starts were tried too. The best were also annealed from 450 K with a second learned potential. At each listed coverage DFT took a few steps from the best few of each search, and relaxed the lowest. A lower packing may exist."}, "known_errors": ["This method's transition states missed our check against measurements: r²SCAN+rVV10 put 18 of 19, mostly of small molecules on silicon and metals, lower against the gas than experiments do, and was off by 0.38 eV on average (76% of their mean size, or 3.7 decades in a rate at 250 °C), and rev-vdW-DF2 by 0.30 eV (59%). A second check judged r²SCAN+rVV10's mean errors by pass marks that we fixed beforehand. Its measurements are mostly of small molecules, and its desorptions mostly of weakly bound ones, near 200 K. The 55 free-energy barriers to desorption from metals were 22% off, mostly too high, which passes, but is no better than guessing one value for all (rev-vdW-DF2 was 30% off, mostly too low, and misses). Without Au and Ag r²SCAN+rVV10's error is 32%, which would miss. The 31 on bare oxides and graphite were 18% off, which passes (rev-vdW-DF2 was 29% off, and misses). The 20 prefactors of desorption were 1.5 decades off, mostly too high, which only just passes, but is no better than guessing one value for all. The 16 free-energy barriers to a first reaction on metals were 26% off, mostly too low, which misses (rev-vdW-DF2 was 26% off, mostly too low, and misses). The 14 free-energy barriers to a layer's decomposition on metals were 51% off, mostly too high, which misses, and is no better than guessing one value for all (rev-vdW-DF2 was 50% off, and misses). The worst was four times too high, in a perfect layer that left its fragments no free site, and 3 more layers gave no value. The 10 chances that a precursor reacts at a collision were 4.2 decades off, too high in 8, which misses, and is no better than guessing one value for all (rev-vdW-DF2 was 4.0 decades off, too high in 8, and misses). About half of those references are our estimates from the dose that saturates a face, whereas the calculation is for its best site. The 12 chances that H₂ or CH₄ reacts at a collision with a metal were 1.6 decades off, too high in 12, which passes (rev-vdW-DF2 was 1.0 decades off, too high in 10, and passes). The 43 full layers' densities were 27% off, which misses. On metals the outcome was right for 42 of 43 molecules that react on heating, and 18 of 27 that leave whole, which misses. Another 5 of its slowest cases hadn't ended. No rate was checked for a precursor of Mo, Ru or Hf, on a native oxide, or for any precursor on a layer.", "Of 30 random early layers that were searched again, twice as hard and from another seed, 28 (nine on conductors) were compared in r²SCAN+rVV10, as the other two had since been given another form. The full layer's count changed in 10 (36%), by one molecule in seven and by two in three, so its density is rough. At the same coverage the mean energy of adding moved by 0.05 eV on average (4% of its mean size), either way. The first molecule's moved by over 0.1 eV in five, and by 0.69 eV (32%) at most.", "In r²SCAN+rVV10 this slab is slightly lower with weak magnetic moments, which are probably an artefact of the functional.", "Every molecule takes one form, that of the first on the clean face, and counts only if it lies about as close to the face as that. Later reactions, such as further bonds to the face or cross-links, are left out, as are the barriers to adding each molecule. The cell holds a whole number of molecules, so the density comes in steps of 1.09 per nm². A real layer has disorder and gaps that so small a cell can't show.", "Energies are electronic ones, extrapolated to no smearing, with no zero-point, thermal or entropy terms and no spin–orbit coupling. They hold for this slab and coverage, and the slab's size wasn't varied for this case.", "These are calculated steps on ideal slabs, and no forecast of whether or where a film grows, even where the methods agree. A rule that we built on such steps called 22 of 50 published cases of selective deposition rightly (44%), where always saying “no selectivity” gets 25."], "doubts": ["Some of these results are doubtful; see the notes after them."], "coverages": {"about": "An energy of adding is the equation's, for each molecule that was added since the row before, and is negative where that is favourable. Heights are those of each molecule's top atom above the clean face's four highest heavy atoms. The hidden share and the widest opening (a circle's diameter) are of the molecules' van der Waals spheres, seen from straight above. The spacing is the mean distance to the nearest molecule's foot. Charges are Bader's, for each molecule's largest fragment. All but the energies are r²SCAN+rVV10's.", "in_order": [{"molecules": 0, "per_nm2": 0.0, "dipole_e_Å": 0.01, "cell's_moment_muB": 0.0, "work_function_eV": 4.86}, {"molecules": 1, "per_nm2": 1.1, "energy_of_adding_eV": {"r²SCAN+rVV10": -3.13, "rev-vdW-DF2": -2.96, "optB88-vdW": -2.72, "RPBE": -0.94}, "bonds_to_the_face": {"N–Ru": {"for_each_molecule": 2.0, "mean_Å": 2.12}, "C–Ru": {"for_each_molecule": 5.0, "mean_Å": 2.19}}, "heights_Å": [2.7], "spacing_Å": 10.1, "hidden_share": 0.41, "widest_opening_Å": 4.5, "charge_e": -0.75, "dipole_e_Å": 0.54, "cell's_moment_muB": 0.0, "work_function_eV": 3.82}, {"molecules": 2, "per_nm2": 2.2, "bonds_to_the_face": {"N–Ru": {"for_each_molecule": 1.5, "mean_Å": 2.09}, "C–Ru": {"for_each_molecule": 6.0, "mean_Å": 2.23}}, "heights_Å": [2.7, 2.7], "spacing_Å": 5.4, "hidden_share": 0.78, "widest_opening_Å": 3.5, "charge_e": -0.85, "dipole_e_Å": 0.67, "cell's_moment_muB": 0.1, "work_function_eV": 3.55}, {"molecules": 3, "per_nm2": 3.3, "is": "the full layer", "bonds_to_the_face": {"N–Ru": {"for_each_molecule": 1.3, "mean_Å": 2.07}, "C–Ru": {"for_each_molecule": 4.0, "mean_Å": 2.23}}, "heights_Å": [2.7, 2.7, 5.8], "spacing_Å": 5.3, "hidden_share": 0.98, "widest_opening_Å": 0.4, "charge_e": -0.72, "dipole_e_Å": 0.72, "cell's_moment_muB": 0.0, "work_function_eV": 3.46}, {"molecules": 4, "per_nm2": 4.4, "is": "one more than the full layer", "bonds_to_the_face": {"N–Ru": {"for_each_molecule": 1.5, "mean_Å": 2.08}, "C–Ru": {"for_each_molecule": 1.5, "mean_Å": 2.22}}, "heights_Å": [2.6, 6.5, 6.5, 6.6], "spacing_Å": 4.1, "hidden_share": 0.99, "widest_opening_Å": 0.5, "charge_e": -0.49, "dipole_e_Å": 0.66, "cell's_moment_muB": 0.6, "work_function_eV": 3.58}]}, "full_layer": {"criterion": "By our own criterion the layer is full once further molecules would each gain over 2.0 eV less than the first, on average. That is, roughly and within bounds of our own, how much more weakly a molecule could bind and still be taken up and stay at 200 °C.", "molecules": 3, "per_nm2": 3.3, "count_by_each_method_among_the_listed_coverages": {"r²SCAN+rVV10": 3, "rev-vdW-DF2": 3, "optB88-vdW": 3, "RPBE": 4}}, "values": [{"quantity": "the energy of adding the first molecule", "eV": {"r²SCAN+rVV10": -3.13, "rev-vdW-DF2": -2.96, "optB88-vdW": -2.72, "RPBE": -0.94}, "agreement": "The slab's 3 methods with dispersion agree on the sign, and span 0.41 eV, or 13% of r²SCAN+rVV10's value. RPBE, without dispersion, has the same sign as r²SCAN+rVV10."}, {"quantity": "the mean energy of adding a molecule, up to the full layer", "eV": {"r²SCAN+rVV10": -2.23, "rev-vdW-DF2": -2.0, "optB88-vdW": -1.88, "RPBE": 0.01}, "agreement": "The slab's 3 methods with dispersion agree on the sign, and span 0.35 eV, or 16% of r²SCAN+rVV10's value."}], "notes": ["In optB88-vdW the atoms' moments differ much from r²SCAN+rVV10's in the clean slab, the cell with 1 molecule, the cell with 2 molecules, the cell with 3 molecules, the cell with 4 molecules and the layer with a hole.", "In rev-vdW-DF2 the atoms' moments differ much from r²SCAN+rVV10's in the clean slab, the cell with 1 molecule, the cell with 2 molecules, the cell with 3 molecules, the cell with 4 molecules and the layer with a hole.", "In RPBE the atoms' moments differ much from r²SCAN+rVV10's in the clean slab, the cell with 1 molecule, the cell with 2 molecules, the cell with 3 molecules, the cell with 4 molecules and the layer with a hole."], "structure": {"about": "The full layer as r²SCAN+rVV10 relaxed it, in Å, without the hydrogens on carbon. The vacuum lies along +z.", "cell_in_the_plane": [[10.79, 0.0], [-5.39, 8.5]], "molecules": ["N 2.54 6.58 15.60; C 3.27 5.46 15.54; C 2.68 4.18 15.80; C 3.46 2.99 15.89; C 4.90 3.10 15.83; C 5.49 4.36 15.49; C 4.66 5.54 15.19; H 1.58 6.39 15.88", "N 11.47 0.43 14.99; C 10.52 1.41 15.33; C 10.97 2.62 15.91; C 10.09 3.72 15.92; C 8.66 3.47 15.83; C 8.18 2.15 15.58; C 9.12 1.08 15.21; H 12.20 0.31 15.70", "N 10.72 7.78 15.75; C 9.64 7.83 16.57; C 9.64 8.59 17.76; C 8.54 8.62 18.59; C 7.39 7.87 18.29; C 7.39 7.09 17.14; C 8.47 7.09 16.26; H 11.50 8.31 16.12"], "atoms_of_the_face_that_they_are_bonded_to": "Ru 4.07 5.35 13.03; Ru 9.38 1.04 13.02; Ru 1.36 1.05 13.08; Ru 5.45 7.40 13.76; Ru 8.08 3.19 13.73; Ru 0.00 3.21 13.83; Ru -0.02 7.47 13.76; Ru 2.70 3.24 13.82; Ru 2.63 7.49 13.75; Ru 5.41 3.19 13.71"}, "notes_on_the_results": {"doubts": ["By r²SCAN+rVV10 at 250 °C a lone molecule is about 10^6 times likelier to begin with another reaction (scission of one of its C–H bonds). So this form may be reached only by further steps, which weren't calculated."]}, "run_times": ["search for a layer's packing with the learned potential PET-MAD and D3(BJ), 6 runs (77 to 142 atoms): 235 to 519 s each on 32 vCPUs (Intel Xeon).", "r²SCAN+rVV10 relaxation, with the learned potential PET-MAD choosing the steps, 6 runs (64 to 90 atoms): 111 to 4,418 s each on 16 vCPUs (AMD EPYC, Intel Xeon).", "r²SCAN+rVV10 single point, with a search for lower electronic states, 11 runs (64 to 129 atoms): 762 to 6,814 s each on 16 vCPUs (AMD EPYC, Intel Xeon).", "anneals by molecular dynamics, and relaxations with a learned potential, and not DFT, 5 runs (77 to 129 atoms): 98 to 176 s each on one shared H100.", "r²SCAN+rVV10 start of a relaxation, with the learned potential PET-MAD choosing the steps, 25 runs (77 to 129 atoms): 131 to 942 s each on 16 vCPUs (AMD EPYC, Intel Xeon).", "r²SCAN+rVV10 relaxation, with the learned potential PET-MAD choosing the steps, 5 runs (90 to 129 atoms): 386 to 2,177 s each on 32 vCPUs (AMD EPYC, Intel Xeon).", "r²SCAN+rVV10 single point, with a search for lower electronic states, 5 runs (90 to 129 atoms): 1,065 to 3,134 s each on 32 vCPUs (AMD EPYC, Intel Xeon).", "r²SCAN+rVV10 relaxation of a molecule in the DFT code, with the learned potential PET-MAD choosing the steps, 2 runs (2 to 14 atoms): 13 to 44 s each on 8 vCPUs (AMD EPYC).", "r²SCAN+rVV10 single point of a molecule in the DFT code, with a search for lower electronic states, 2 runs (2 to 14 atoms): 14 to 64 s each on 8 vCPUs (AMD EPYC).", "search for a layer's weakest molecule with the learned potential PET-MAD and D3(BJ) (103 atoms): 49 s on 16 vCPUs (AMD EPYC).", "rev-vdW-DF2 single point, with a search for lower electronic states, 2 runs (64 to 77 atoms): 692 to 734 s each on 16 vCPUs (Intel Xeon).", "optB88-vdW single point, with a search for lower electronic states, 2 runs (64 to 77 atoms): 218 to 554 s each on 16 vCPUs (AMD EPYC).", "RPBE single point, with a search for lower electronic states, 2 runs (64 to 77 atoms): 260 to 1,059 s each on 16 vCPUs (AMD EPYC, Intel Xeon).", "rev-vdW-DF2 single point, with a search for lower electronic states, 3 runs (90 to 116 atoms): 241 to 882 s each on 32 vCPUs (AMD EPYC, Intel Xeon).", "optB88-vdW single point, with a search for lower electronic states, 3 runs (90 to 116 atoms): 222 to 398 s each on 32 vCPUs (AMD EPYC, Intel Xeon).", "RPBE single point, with a search for lower electronic states, 3 runs (90 to 116 atoms): 218 to 992 s each on 32 vCPUs (AMD EPYC, Intel Xeon).", "rev-vdW-DF2 single point of a molecule in the DFT code, with a search for lower electronic states, 2 runs (2 to 14 atoms): 14 to 30 s each on 8 vCPUs (AMD EPYC).", "optB88-vdW single point of a molecule in the DFT code, with a search for lower electronic states, 2 runs (2 to 14 atoms): 14 to 28 s each on 8 vCPUs (AMD EPYC).", "RPBE single point of a molecule in the DFT code, with a search for lower electronic states, 2 runs (2 to 14 atoms): 7 to 15 s each on 8 vCPUs (AMD EPYC)."]}